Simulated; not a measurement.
{"formula": "LiCo(SeO4)2", "space_group": "C2/m", "property": "altermagnetism and spin splitting", "method": {"name": "r²SCAN+U (U = 2.3 eV on Co)", "program": "dft", "known_error": "Its classing of a given order agreed with a second analysis for all 137 antiferromagnets in our tests, so it is as sure as the calculated order and structure."}, "notes": ["These values belong to the calculated collinear order, which may well not be the real one, and another order would have others.", "In the calculated order, spins are opposed in half of the Co–Co pairs at 4.88 Å and in all at 5.44 Å. The real crystal's pattern can be another.", "The remaining notes are on the crystal's structure and ground state.", "In our tests on oxides, the gap in r²SCAN with a U missed measured ones by 0.5 eV on average, and was about as often too wide as too narrow.", "r²SCAN+U can choose the wrong magnetic order, or give one to a crystal that really has none."], "values": {"is_altermagnet": false, "largest_spin_moment_within_a_sphere_μB": 3.03}, "structure": {"cell": {"a": 8.104, "b": 5.437, "c": 6.488, "beta": 91.59}, "sites": [["Li", "2a", 0, 0, 0], ["Co", "2c", 0, 0, 0.5], ["Se", "4i", 0.3486, 0, 0.2614], ["O", "4i", 0.2379, 0, 0.4731], ["O", "4i", 0.2424, 0, 0.0496], ["O", "8j", 0.0284, 0.2536, 0.7269]], "relaxed_in": "r²SCAN+U (U = 2.3 eV on Co)", "starting_structure": "a calculated one, made by putting other elements into a structure from the Materials Project or the Crystallography Open Database and relaxing it with the learned potential PET-OMat"}, "ground_state": {"method": "r²SCAN+U", "program": "dft", "energy_above_hull_meV_per_atom": 31, "magnetic_order": "antiferromagnetic", "kind_of_order_is_decided_in_this_method": false}, "notes_on_the_results": {"notes": ["It isn't an altermagnet, since a translation takes one spin's atoms to the other's, which makes the two spins' bands the same at every k-point. None of the orders that were searched is one."]}}